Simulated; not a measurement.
{"formula": "La2Co3IrAs4", "space_group": "P-4m2", "property": "orbital make-up of the electronic states", "method": {"name": "r²SCAN, with Löwdin's projections of the states", "program": "our DFT code", "known_error": "In our tests on 61 crystals, our DFT code and VASP agreed within 0.05 eV on a centre and 1 point on a share nine times in ten, but another choice of orbitals often changes a share by 10 to 60% of itself, and typically moves a centre by 0.1 eV, or by 0.3 for an early metal's d and 0.7 for a metal's p."}, "notes": ["Our DFT code projects the states on free atoms' orbitals, made orthogonal by Löwdin's method, and our own script averages over energy, so counts and shares are approximate.", "A shell's centre is the mean energy of the middle 80% of its filled states, over all its element's atoms, and its marks are the means around their 10% and 90% points. Its count includes its share of the bonds, so a formally empty shell has one too.", "Energies are from the Fermi level, and states are counted down to −12 eV, or −17 for La 5d, As 4s and As 4p. A shell may have gaps between its marks, so its centre is a mean and needn't be a level. Weight in a distant band can pull a mark far out, and the centre too.", "Densities of states are of both spins, and are converged to about 5%, except beside narrow peaks and in dips. Those at the Fermi level are averaged over about 0.1 eV, so beside a steep edge they take in its tail.", "The rest of the states lies in shells that aren't named, such as most elements' outer s, or in no orbital, as between the atoms. Most metals' empty p shells aren't projected on, so their neighbours' counts and shares take in part of that weight.", "The d shell of La is wide enough to take in part of the neighbours' states, so its weight in the filled states and at the Fermi level can be too high.", "The f shell of La is empty in the free atom, so its count is mixed in from other states, and its weight in the filled states and at the Fermi level depends much on the projection.", "These states are calculated without spin–orbit coupling, which would split Ir 5d.", "The remaining notes are on the crystal's structure and ground state.", "r²SCAN puts the magnetic metals Cr, Fe and Co too low in energy beside many of their compounds, so one that has been made can seem unstable, most of all where that element is among its competing phases.", "r²SCAN can give a metal moments that are too large, or that the real one lacks, and can choose the wrong order."], "structure": {"cell": {"a": 4.243, "c": 9.527}, "sites": [["La", "2g", 0, 0.5, 0.2571], ["Co", "1a", 0, 0, 0], ["Co", "2g", 0, 0.5, 0.6086], ["Ir", "1b", 0.5, 0.5, 0], ["As", "1c", 0.5, 0.5, 0.5], ["As", "1d", 0, 0, 0.5], ["As", "2g", 0, 0.5, 0.861]], "relaxed_in": "r²SCAN", "starting_structure": "a calculated one from the Alexandria database"}, "values": {"filled_shells": {"La 5d": {"electrons_per_atom": 2.3, "centre_eV": null, "lower_mark_eV": null, "upper_mark_eV": -0.5}, "La 4f": {"electrons_per_atom": 0.2, "centre_eV": -1.88, "lower_mark_eV": -5.3, "upper_mark_eV": -0.3}, "Co 3d": {"electrons_per_atom": 7.9, "centre_eV": -1.69, "lower_mark_eV": -3.8, "upper_mark_eV": -0.6}, "Ir 5d": {"electrons_per_atom": 8.1, "centre_eV": -2.91, "lower_mark_eV": -5.2, "upper_mark_eV": -0.9}, "As 4s": {"electrons_per_atom": 1.5, "centre_eV": -11.77, "lower_mark_eV": -12.7, "upper_mark_eV": -7.5}, "As 4p": {"electrons_per_atom": 3.6, "centre_eV": -4.2, "lower_mark_eV": -6.6, "upper_mark_eV": -1.3}}, "states_at_the_fermi_level_per_eV_per_atom": 0.47, "mean_states_per_eV_per_atom_in_ranges_from_the_fermi_level": {"−1.5 to 0 eV": 1.19, "−0.3 to 0 eV": 0.59, "0 to 0.3 eV": 0.38, "0 to 1.5 eV": 0.42}, "shares_at_the_fermi_level_percent": {"Co 3d": 41, "La 5d": 19, "As 4p": 18, "Ir 5d": 10, "La 4f": 4, "As 4s": 2, "the rest": 6}, "states_at_the_fermi_level_per_eV_per_atom_of_its_element": {"La 5d": 0.45, "La 4f": 0.084, "Co 3d": 0.64, "Ir 5d": 0.45, "As 4s": 0.02, "As 4p": 0.22}}, "ground_state": {"method": "r²SCAN", "program": "our DFT code", "energy_above_hull_meV_per_atom": 118, "magnetic_order": "antiferromagnetic"}, "notes_on_the_results": {"notes": ["Part of La 5d lies far down, among the s bands, which pull its lower mark down to −9.8 eV, and can pull its centre too, which comes out at −3.10 eV, so neither is given as a value.", "Within 1.5 eV of the Fermi level the density of states, per eV and atom and averaged over about 0.1 eV, is highest (2.19) at −1.45 eV. It stays above half of that from −1.83 to −0.58 eV, which reaches beyond those 1.5 eV. Within 1.5 eV of the Fermi level it is lowest (0.32) at +1.00 eV."]}, "run_times": {"this_property": ["Our DFT code, r²SCAN single point with density of states (20 atoms, 6×6×6 k-mesh, 12×12×12 k-mesh for the density of states, spin-polarised): 5.9 min on 16 vCPUs (AMD EPYC)."]}}